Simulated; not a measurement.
{"formula": "Y2Au4Zn3", "space_group": "Cmce", "property": "Bader charges", "method": {"name": "r²SCAN, with Bader's analysis of the density", "program": "our DFT code", "known_error": "In our tests on over 100 crystals, our DFT code's and VASP's mean charges of an element differed by 0.01 e in the median, and by about 0.3 e at most, in perchlorates, where our DFT code's match a calculation with all the electrons."}, "notes": ["Sites are numbered by element in the order of the structure's list, and are given only where an element's atoms differ by 0.05 e or more.", "A Bader charge is not an oxidation state: in a salt it's usually smaller, and in an alloy it also counts how the atoms share the space.", "Our own script averages the atoms' charges, and gives any maximum of the density on a bond between two like atoms of a non-metal or metalloid to those atoms.", "Electrons between the atoms, as in an electride, count as an atom's unless the density has a maximum there.", "The values leave out spin–orbit coupling."], "values": {"mean_charges_e": {"Y": 1.81, "Au": -1.12, "Zn": 0.28}, "charges_of_unlike_sites_e": {"Au1": -1.02, "Au2": -1.21, "Zn1": 0.34, "Zn2": 0.25}, "mean_basin_volumes_Å3": {"Y": 15.5, "Au": 24.8, "Zn": 13.7}}, "structure": {"cell": {"a": 5.614, "b": 15.261, "c": 7.986}, "sites": [["Y", "8f", 0, 0.1131, 0.4129], ["Au", "8e", 0.25, 0.4489, 0.25], ["Au", "8f", 0, 0.1846, 0.0301], ["Zn", "4a", 0, 0, 0], ["Zn", "8e", 0.25, 0.2762, 0.25]], "relaxed_in": "r²SCAN", "starting_structure": "a calculated one from the Alexandria database"}, "ground_state": {"method": "r²SCAN", "program": "our DFT code", "energy_above_hull_meV_per_atom": 34, "magnetic_order": "none"}, "run_times": {"this_property": ["Our DFT code, r²SCAN single point with Bader charges (18 atoms, 300 k-points): 39 s on 16 vCPUs (Intel Xeon)."]}}